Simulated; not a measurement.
{"formula": "Bi2O3", "space_group": "P2_1/c", "property": "relaxed structure and ground state", "method": {"name": "PBE", "program": "dft", "in_general": "The crystal is relaxed with density functional theory in a plane-wave PAW code, using PBE, a GGA functional, with spin. DFT starts from a learned potential's guess (PET-MAD or PET-OMat) where that lies near the starting structure, and from the starting structure too where the guess goes far. A few collinear magnetic orders are tried wherever a moment survives, and the relaxation keeps the starting symmetry unless such an order lowers it. All this is at 0 K, for perfectly ordered crystals, without zero-point energy, spin–orbit coupling, a Hubbard U or long-range dispersion forces.", "caveats": ["Spin–orbit coupling, which is left out, may narrow this gap. In our tests on 266 insulators with bismuth, pooled over methods from PBE and r²SCAN to hybrids and G₀W₀, it took 0.45 eV off the gap in the median, and up to 1.7."]}, "values": {"volume_Å3_per_atom": 17.33, "density_g_per_cm3": 8.93, "formation_energy_eV_per_atom": -1.192, "band_gap_eV": 2.3, "least_direct_gap_eV": 2.52, "magnetic_order": "none"}, "structure": {"cell": {"a": 5.932, "b": 8.364, "c": 7.574, "beta": 112.69}, "sites": [["Bi", "4e", 0.0249, 0.1812, 0.3643], ["Bi", "4e", 0.4597, 0.5384, 0.7232], ["O", "4e", 0.2316, 0.5299, 0.9887], ["O", "4e", 0.2654, 0.5513, 0.3744], ["O", "4e", 0.2771, 0.1988, 0.2077]], "relaxed_in": "PBE", "starting_structure": "a measured one from the Crystallography Open Database", "before_relaxation": {"space_group": "P2_1/c", "cell": {"a": 5.844, "b": 8.157, "c": 7.503, "beta": 112.97}, "sites": [["Bi", "4e", 0.0227, 0.1837, 0.3615], ["Bi", "4e", 0.4599, 0.5426, 0.7238], ["O", "4e", 0.232, 0.5283, 0.9894], ["O", "4e", 0.2649, 0.5477, 0.3728], ["O", "4e", 0.2771, 0.1957, 0.2074]]}}, "measured": ["Measured at an unlisted temperature: a = 5.844 Å, b = 8.157 Å, c = 7.503 Å and β = 112.97° (Ivanov et al., Powder Diffraction 16, 227, 2001; COD 1526458). The relaxed volume is 5.3% larger. In the measured cell, the relaxed fractional coordinates put every atom within 0.04 Å of its measured place."], "notes_on_the_results": {"notes": ["Relaxed Bi₂O₃: space group P2_1/c, 20 atoms in the primitive cell, 17.33 Å³ per atom, 8.93 g/cm³", "Neighbours: Bi1 has 5 O (3 at 2.15 to 2.24 and 2 at 2.54 to 2.65 Å). Bi2 has 6 O at 2.17 to 2.83 Å. O1 has 4 Bi at 2.15 to 2.83 Å. O2 has 3 Bi (1 at 2.17, 1 at 2.24 and 1 at 2.44 Å). O3 has 4 Bi (2 at 2.24, 1 at 2.63 and 1 at 2.65 Å, the nearest two 109° apart). The shortest Bi–Bi distance is 3.57 Å.", "Formation energy: −1.192 eV per atom, from rhombohedral Bi (space group R-3m) and O₂ molecules.", "Magnetism: no moments survive from a start with parallel spins.", "Band gap (PBE): 2.30 eV, indirect, from a point near k = (0.15, 0.01, −0.52) to Γ. The least direct gap is 2.52 eV, at a point near k = (0.31, 0, 0.24). Spin–orbit coupling, which is left out, may narrow this gap. In our tests on 266 insulators with bismuth, pooled over methods from PBE and r²SCAN to hybrids and G₀W₀, it took 0.45 eV off the gap in the median, and up to 1.7. Here k is in the reciprocal axes of the conventional cell."]}, "run_times": {"this_calculation": ["PBE single point (20 atoms, 36 k-points, spin-polarised): 19 s on 4 vCPUs (AMD EPYC).", "PBE relaxation, 3 runs (20 atoms): from 11 s (36 k-points, 7 steps) to 29 s (36 k-points, 8 steps) on 16 vCPUs, summing to 60 s.", "PBE single point with band energies, 2 runs (20 atoms, 36 k-points): 8 s (bands at 57 k-points) and 9 s (bands at 86 k-points) on 16 vCPUs (AMD EPYC).", "PBE single point with band energies (20 atoms, 36 k-points, bands at 27 k-points): 17 s on 4 vCPUs (AMD EPYC).", "Together these used 23 vCPU-minutes."]}}